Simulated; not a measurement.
{"formula": "Co2AuS4", "space_group": "Fd-3m", "property": "relaxed structure and formation energy", "method": {"name": "r²SCAN", "program": "dft", "known_error": "On compounds other than oxides and halides in our tests, it missed measured formation enthalpies by 0.06 eV per atom and volumes by 1.6% on average. Its competing phases and elements may have used any of our builds. Put on one zero, their energies agreed within 0.13 meV per atom in nine of ten, but about one magnetic run in fifty ended in another state."}, "notes": ["A learned potential took the relaxation's first steps, and DFT finished it. No distortion of lower symmetry was looked for, except any that an order of spins or orbitals brings, so the crystal may be unstable against one.", "The values with spin–orbit coupling rest on a further run, with no atom moved. All the others leave it out.", "The hull is built from a list of measured and predicted phases of these elements, in the same method. Most of those were relaxed by a learned potential and then loosely by DFT, which in a few left the potential's cell as it was.", "In our tests the cohesive energies of 22 transition metals missed by 0.4 eV per atom on average, and a compound carries its elements' errors in proportion.", "The states at the Fermi level are averaged over about 0.1 eV.", "The formation energy is relative to ferromagnetic fcc Co (lower in r²SCAN than its usual form), fcc Au and orthorhombic S₈.", "Our list of phases has no other structure of this formula, so none was compared."], "values": {"formation_energy_eV_per_atom": -0.383, "energy_above_hull_meV_per_atom": 66, "cohesive_energy_eV_per_atom": 3.91, "band_gap_eV": 0.0, "states_at_fermi_level_per_eV_per_atom": 0.46, "unenhanced_sommerfeld_coefficient_mJ_per_K2_per_mol_of_atoms": 1.09, "density_g_per_cm3": 6.52, "volume_Å3_per_atom": 16.11, "magnetic_order": "none", "formation_energy_with_spin_orbit_eV_per_atom": -0.389, "band_gap_with_spin_orbit_eV": 0.0, "states_at_fermi_level_with_spin_orbit_per_eV_per_atom": 0.47, "dimensions_of_bonding": 3, "is_polar": false, "nearest_neighbours_Å": {"Co–S": 2.26, "Au–S": 2.39}, "neighbours": {"Co": "6 S at 2.26 Å [CoS₆ octahedron, angles 81 to 99°]", "Au": "4 S at 2.39 Å [AuS₄ tetrahedron]", "S": "3 Co at 2.26 Å and 1 Au at 2.39 Å"}, "shortest_distances_of_other_pairs_Å": {"Co–Co": 3.42}, "lowest_mixture_of_other_formulas": [{"formula": "CoAuS2", "space_group": "R-3m", "share_of_atoms": 0.571, "formation_energy_eV_per_atom": -0.441, "structure_is_from": "OQMD"}, {"formula": "CoS2", "space_group": "Pa-3", "share_of_atoms": 0.429, "formation_energy_eV_per_atom": -0.46, "structure_is_from": "the Materials Project"}], "energy_above_that_mixture_meV_per_atom": 66}, "structure": {"origin_choice": 2, "cell": {"a": 9.663}, "sites": [["Co", "16c", 0, 0, 0], ["Au", "8b", 0.375, 0.375, 0.375], ["S", "32e", 0.2323, 0.2323, 0.2323]], "relaxed_in": "r²SCAN", "before_relaxation": {"source": "a guess, made by putting other elements into another crystal's structure, and relaxing or resizing it with learned potentials", "space_group": "Fd-3m", "origin_choice": 2, "cell": {"a": 9.656}, "sites": [["Co", "16c", 0, 0, 0], ["Au", "8b", 0.375, 0.375, 0.375], ["S", "32e", 0.2324, 0.2324, 0.2324]]}}, "notes_on_the_results": {"notes": ["Through its 6 S, Co shares edges with 6 Co, and corners with 6 Au. Through its 4 S, Au shares corners with 12 Co.", "The relaxed crystal is itself among the listed phases, one built by analogy with a form of CuCo₂S₄.", "No lower state came from starting with parallel or opposed spins."]}, "run_times": {"relaxation_and_ground_state": ["The learned potential PET-OMat, first guess at the structure, which DFT may not use (14 atoms): 11 s on 4 vCPUs (AMD EPYC).", "r²SCAN single point, 7 runs (14 atoms): from 8 s (6×6×6 k-mesh, light settings) to 16 s (6×6×6 k-mesh, spin-polarised, light settings) on 4 vCPUs (AMD EPYC), summing to 83 s.", "r²SCAN single point, 6 runs (spin-polarised, light settings): from 8 s (14 atoms, 6×6×6 k-mesh) to 40 s (28 atoms, 108 k-points) on 16 vCPUs (AMD EPYC), summing to 2.4 min.", "r²SCAN relaxation (14 atoms, 6×6×6 k-mesh, 5 steps): 9 s on 16 vCPUs (AMD EPYC).", "r²SCAN single point with band energies (14 atoms, 6×6×6 k-mesh, bands at 45 k-points): 15 s on 4 vCPUs (AMD EPYC).", "r²SCAN single point with density of states (14 atoms, 5×5×5 k-mesh, 10×10×10 k-mesh for the density of states): 15 s on 4 vCPUs (AMD EPYC).", "r²SCAN+SOC single point with density of states (14 atoms, 5×5×5 k-mesh, 10×10×10 k-mesh for the density of states): 17 s on 16 vCPUs (AMD EPYC).", "Together these used 53 vCPU-minutes."]}}